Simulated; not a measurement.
{"formula": "ZnAlPS", "space_group": "R3m", "property": "electric field gradients and quadrupole couplings", "method": {"name": "r²SCAN", "program": "dft", "known_error": "In our tests on 74 crystals, 83 quadrupole couplings of various elements lay typically 10% from the measured ones, and within 25% four times in five, though small ones can be far off."}, "notes": ["The gradients are for atoms at rest. Vzz is the tensor's principal value of largest size. A coupling is the size of eQVzz/h, for the isotope's tabulated quadrupole moment Q (Stone, IAEA, INDC(NDS)-0833, 2021).", "The remaining notes are on the crystal's structure and ground state.", "The gap in r²SCAN is typically 20 to 30% too narrow, by our tests."], "values": {"sites": {"Zn": {"Vzz_1e21_V_per_m2": -4.1, "asymmetry": 0.0, "isotope": "67Zn", "quadrupole_coupling_size_MHz": 12.1, "highest_NQR_line_MHz": 3.63}, "Al": {"Vzz_1e21_V_per_m2": 1.71, "asymmetry": 0.0, "Vzz_axis": "along c (towards a neighbouring S)", "isotope": "27Al", "quadrupole_coupling_size_MHz": 6.05, "highest_NQR_line_MHz": 1.82}, "P": {"Vzz_1e21_V_per_m2": 0.58, "asymmetry": 0.0}, "S": {"Vzz_1e21_V_per_m2": 0.45, "asymmetry": 0.0, "isotope": "33S", "quadrupole_coupling_size_MHz": 0.762, "highest_NQR_line_MHz": 0.381}}}, "structure": {"cell": {"a": 3.847, "c": 18.768}, "sites": [["Zn", "3a", 0, 0, 0], ["Al", "3a", 0, 0, 0.4977], ["P", "3a", 0, 0, 0.1243], ["S", "3a", 0, 0, 0.6207]], "relaxed_in": "r²SCAN", "starting_structure": "a calculated one, made by putting other elements into a structure from the Materials Project or the Crystallography Open Database and relaxing it with the learned potential PET-OMat"}, "ground_state": {"method": "r²SCAN", "program": "dft", "energy_above_hull_meV_per_atom": 0, "magnetic_order": "none"}, "notes_on_the_results": {"notes": ["By Löwdin's projections, Al's p orbital along the axis of Vzz holds 0.52 electrons, and the two across it 0.60 each on average. These counts move charge from anions to cations, so they compare only between sites with like neighbours, and to about 0.03 electron. So small an imbalance says little about the gradient."]}, "run_times": {"this_property": ["r²SCAN single point with electric field gradients (4 atoms, 500 k-points): 7 s on 4 vCPUs (Intel Xeon).", "r²SCAN single point (4 atoms, 500 k-points): 7 s on 4 vCPUs (Intel Xeon).", "Together these used 56 vCPU-seconds."]}}